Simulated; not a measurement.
{"formula": "CaTaVIr2", "space_group": "I-4m2", "property": "optical response and colour of a metal", "method": {"name": "r²SCAN", "program": "dft", "known_error": "In our tests on 21 metals, its reflectance near 633 nm missed the measured one by 4 percentage points in the median, but by 19 to 28 in copper, TiN and AuAl₂, and in an earlier test by 38 in VN."}, "notes": ["The spectrum is that of independent particles, without local fields or spin–orbit coupling. The free electrons' damping isn't calculated, but taken as 0.1 eV. The transitions between bands are smeared by 0.1 eV, and their lifetimes, which would smooth peaks and dips, are left out.", "A reflectance is a flat surface's at normal incidence, and the colour is that of its mirror reflection in daylight. They and ε are means over polarisations. The film is free-standing and has that mean ε, and the sunlight is AM1.5G. The sphere is far smaller than the wavelength, and a value for a range is a mean over photon energy. The dip is the lowest clear local minimum from 390 to 750 nm, and its place is only rough.", "The lowest plasmon is taken as the first energy at which ε₁ rises through zero with an ε₂ under 2, or under 5 if that zero is sharp. The strongest peak of energy loss can lie far higher. Over 8 eV ε₁ often grazes zero, so the plasmon can be many eV wide, and another zero could have counted. Its energy hasn't been tested against measurement."], "structure": {"cell": {"a": 4.321, "c": 10.387}, "sites": [["Ca", "2a", 0, 0, 0], ["Ta", "2c", 0, 0.5, 0.25], ["V", "2d", 0, 0.5, 0.75], ["Ir", "4e", 0, 0, 0.3748]], "relaxed_in": "r²SCAN", "starting_structure": "a calculated one from the Alexandria database"}, "values": {"unscreened_plasma_energy_of_free_electrons_eV": 3.29, "polarisation_of_plasmon_and_onset": "none, as they are those of the mean ε", "lowest_plasmon_eV": 13.75, "interband_onset_eV": null, "reflectance_percent": {"450 nm": 42, "550 nm": 45, "633 nm": 45, "650 nm": 45}, "permittivity_at_633_nm": {"ε1": 4.8, "ε2": 15}, "dip_in_reflectance": {"wavelength_nm": 390, "reflectance_percent": 36}, "interband_ε2": {"0.5 eV": 46, "0.75 eV": 49, "1 eV": 28, "1.25 eV": 20, "1.5 eV": 18, "2 eV": 15, "3 eV": 9.9, "5 eV": 14}, "colour_CIELAB": {"L*": 73, "a*": -1, "b*": 3, "C*": 3}, "sunlight_absorbed_by_an_opaque_piece_percent": 49, "daylight_through_a_10_nm_film_percent": 30, "width_of_hyperbolic_range_eV": 0.0, "absorption_of_a_small_sphere_in_water_um2_per_um3": {"400 to 700 nm": 15, "700 to 1350 nm": 6.8}, "mean_interband_ε2_from_800_to_2500_nm": 32}, "ground_state": {"method": "r²SCAN", "program": "dft", "energy_above_hull_meV_per_atom": 77, "magnetic_order": "none"}, "notes_on_the_results": {"notes": ["The mean ε₁ first rises through zero at 0.55 eV, but with an ε₂ of 54 that is too damped to count as a plasmon. The lowest zero that is sharp, or has little loss, is the plasmon at 13.75 eV.", "Up to 8 eV, the mean ε₂ of the transitions between bands has a local peak of 14 at 4.0 eV. It is already over 1 at 0.3 eV, the lowest energy that is looked at, so no onset is given. A clear window, in which it stays under 1 just above the plasmon, is looked for only where the plasmon lies under 5 eV.", "At 633 nm, depending on the polarisation, it reflects 42% across c and 51% along c, a contrast of 9 points.", "Between 0.5 and 5 eV, a small sphere of it in water absorbs with its most prominent peak at 2.84 eV, where its cross-section for each volume is 22 μm² per μm³ and ε is 0.40 + 9.7i for the polarisation that absorbs most. By 5 eV that cross-section has risen further, to 37. The sphere's plasmon needs ε₁ near −3.5 and a small ε₂.", "From 4.52 eV to 5.20 eV, ε₁ is negative for one polarisation and positive for another, and that is the widest of several such stretches. But to count as hyperbolic it has to be larger in size than ε₂ in both, and no such range is 0.05 eV wide. Within that stretch it comes nearest at 4.90 eV, where ε is 0.79 + 15i across c and −0.67 + 12i along c."]}, "run_times": {"this_property": ["r²SCAN single point with independent-particle optics (5 atoms, 600 k-points, 90 bands, k·p interpolation between the k-points): 70 s on 4 vCPUs (AMD EPYC)."]}}